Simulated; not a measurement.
{"formula": "RbBaPuCl6", "space_group": "P-31c", "property": "refractive index and optical absorption", "method": {"name": "r²SCAN+rVV10 by independent particles, moved to HSE06's gap, without excitons, local fields, phonons or spin–orbit coupling", "program": "dft", "known_error": "We have no test on magnets, and in our tests on 54 other crystals with direct gaps over 1.2 eV, it missed the refractive index measured below the gap by 3% on average."}, "notes": ["Spin–orbit coupling, which is left out, splits a partly filled f shell, and may change the gap and this spectrum markedly.", "The onsets share the error of HSE06's gap. We have no test on such magnets, and in our tests on four magnetic dioxides of actinides HSE06 missed the measured gap by 0.3 eV on average.", "The remaining notes are on the crystal's structure and ground state.", "A partly filled 5f shell has several states in r²SCAN, and a calculation can end in one that is up to 0.1 eV per atom above the lowest, with another gap and another ranking of the magnetic orders.", "r²SCAN puts the filled 5f levels of plutonium too high and the empty ones too low, so the real gap may be much wider than r²SCAN's, as it was by 1.5 to 2 eV in our tests of three dioxides.", "With spin–orbit coupling a gap in r²SCAN+rVV10 is usually too narrow, so it needn't be nearer the real one than the gap without.", "r²SCAN+rVV10 can choose the wrong magnetic order, or give one to a crystal that really has none."], "caution": "Some of these results are doubtful; see the notes after them.", "values": {"refractive_index_at_long_wavelengths": 1.59, "electronic_permittivity": 2.52, "refractive_index_at_589_nm": 1.6, "refractive_index_at_589_nm_by_polarisation": {"across c": 1.61, "along c": 1.58}, "birefringence_at_long_wavelengths": 0.036, "birefringence_at_589_nm": 0.038, "abbe_number": 55, "onset_of_direct_absorption_at_1_per_μm_eV": 5.95, "onset_above_band_gap_eV": 2.25, "onset_of_direct_absorption_at_10_per_μm_eV": 6.25, "direct_absorption_at_589_nm_per_μm": 0, "efficiency_of_an_ideal_solar_cell_0.5_μm_thick_by_direct_absorption_percent": 0.0}, "structure": {"cell": {"a": 7.776, "c": 12.239}, "sites": [["Rb", "2b", 0, 0, 0], ["Ba", "2c", "1/3", "2/3", 0.25], ["Pu", "2d", "2/3", "1/3", 0.25], ["Cl", "12i", 0.0326, 0.3804, 0.6284]], "relaxed_in": "r²SCAN+rVV10", "starting_structure": "a calculated one from the Alexandria database"}, "ground_state": {"method": "r²SCAN+rVV10", "program": "dft", "energy_above_hull_meV_per_atom": 101, "magnetic_order": "ferromagnetic", "kind_of_order_is_decided_in_this_method": false}, "notes_on_the_results": {"notes": ["Every transition is moved up by 2.57 eV, which makes the least direct gap 3.71 eV, as in HSE06. That is also its band gap, to within 0.02 eV.", "The transition across r²SCAN+rVV10's least direct gap, at M, is forbidden or nearly so: its Kane energy 2|p|²/m is under 0.01 eV. No transition at that point up to 3.0 eV higher has a mean Kane energy of 1 eV.", "Direct absorption that is under 1 per μm, but can still matter in a thick piece, begins at the least direct gap of 3.71 eV.", "The polarisations' onsets lie close together: their spread, from where one reaches 1 per μm to where all do, is 0.04 eV.", "Up to 11 eV, the mean ε₂, smoothed by 0.1 eV, has peaks of 0.94 at 6.5 eV, 0.76 at 7.0 eV, 0.85 at 8.2 eV and 2.9 at 9.8 eV.", "The shift exceeds the gap that it corrects, so the strength of the absorption near the edge is uncertain. Where that absorption is strong, the index is uncertain too, even at long wavelengths. In a magnet one shift for all transitions is crude, and those within an ion's own shell, which colour many such crystals, are missing. Its magnetic order, with its orbitals, has less symmetry than the given structure, and so adds to any difference between polarisations. Domains, or warmth, would average that part out. With Pu, spin–orbit coupling could lower the edge by anything from almost nothing to about 1.2 eV, and no value from this spectrum is corrected for that. If p, d or f levels of Pu form a band edge, spin–orbit coupling mixes them, which can brighten a weak or forbidden transition, though not one that parity forbids. r²SCAN+rVV10 misplaces the f levels of Pu, so the transitions from or to them are unreliable.", "The remaining notes are on the crystal's structure and ground state.", "The ground state's moments on plutonium are the spins alone, without the orbital moments that spin–orbit coupling brings. The real moments on plutonium, and their order, may be quite different, or they may vanish.", "The magnetic order is undecided, since the lowest states are too close to rank with confidence. The spins lie 7.6 Å or more apart and hardly couple, so they would be paramagnetic at all but the lowest temperatures.", "A distortion to a lower symmetry strains the crystal by up to 0.4% and shifts atoms by up to 0.02 Å, which is averaged out in the structure that is given."]}, "run_times": {"this_property": ["HSE06 single point with band energies, 2 runs (18 atoms, 18 k-points, bands at 4 k-points, spin-polarised): 6.5 to 9.3 min each on 32 vCPUs (Intel Xeon).", "PBEsol+U single point, 2 runs (18 atoms, 4 k-points, spin-polarised): 17 to 28 s each on 4 vCPUs (Intel Xeon).", "PBEsol+U search for the lowest filling of the orbitals (18 atoms, 4 k-points, spin-polarised, light settings): 1.7 min on 4 vCPUs (Intel Xeon).", "r²SCAN+rVV10 single point with independent-particle optics, 2 runs (18 atoms, 60 k-points, spin-polarised): 2.2 min (1 k-point for the optics, 65 empty bands) and 23 min (143 empty bands, k·p interpolation between the k-points) on 16 vCPUs (Intel Xeon).", "Together these used 15 vCPU-hours."]}}